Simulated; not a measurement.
{"material": "amorphous Si₀.₅Zr₀.₅O₁.₂₂N₀.₅₂ on GaN", "family": "amorphous insulators on GaN and silicon carbide", "design": {"channel": "GaN", "host": "Zr", "guest": "Si", "share": 0.5, "nitrogen": 0.3}, "what": "one periodic stack of amorphous Si₀.₅Zr₀.₅O₁.₂₂N₀.₅₂ and GaN(0001), with two interfaces", "formula": "Ga120Zr21H18N144O57Si21", "method": "Quenched from the melt with the learned potential PET-MAD, and partly relaxed in r²SCAN with the channel's inner planes held. The barriers use this stack's line-up, HSE06 edges for the channel, and dielectric-dependent PBE0 edges for the vibrating glass. The channel is two mirrored halves, whose backs are capped with hydrogen and face each other across a gap.", "check_against_measurements": {"summary": "Barriers for holes were compared with 18 photoemission values from three groups, mostly of simple oxides on GaN. A change of insulator within one group's values was 0.63 eV off, against 1.03 eV for predicting no change, but among the metal oxides alone it was hardly better than predicting no change. Barriers for electrons failed the same check (1.6 eV off, no better than no change), and oxynitrides, the interface's own dipole and the other properties are unchecked.", "properties": {"barrier for holes": {"bar": "missed, with an error in a change of 0.63 eV, where 0.5 was allowed and predicting no change gives 1.03", "least_change_taken_as_resolved": "0.65 eV"}}, "failed": {"barrier for electrons": "an error in a change of 1.63 eV, against a bar of 0.50 and 1.60 for predicting no change"}}, "known_limit": "Against 12 measured cases on GaN and SiC, ten of this method's conduction edges were within about 0.8 eV, as often high as low. MgO's was about 3 eV too low, and that of an oxide of Al and Ti 1.5 eV too high. So a change in the barrier for electrons between insulators was no better than predicting none.", "caveats": ["By our own rule, a cell is partly crystallised if its cations' strongest Bragg peak is over half a perfect crystal's. Glassy ones have 0.15 to 0.4 of it, and some lie between.", "The hybrid's gaps of these glasses can miss those of real films by about 2 eV either way. Silica's is 9.9 eV against a measured 8.9 (Afanas'ev and Stesmans, 2000), and MgO's barriers on GaN are 2.3 eV for holes and 0.1 for electrons, against a measured 1.2 and 2.8 (Supardan and colleagues, 2019)."], "against_photoemission": "This very pair wasn't compared. In the check's SiO₂ on GaN, the barrier for holes is within 0.1 eV of the median of 2 series of measurements (whose values span 1.2 eV). In the check's ZrO₂ on GaN, the insulator's conduction edge over the channel's valence edge is 0.32 eV below one group's measured value, and the barrier for holes is 0.75 eV above one group's measured value. Nitrogen moves the valence edge, and this design may miss by another amount.", "quench_ps": 13.8, "partly_crystallised": false, "strongest_bragg_peak_of_the_cations": 0.208, "barriers_ev": {"electrons": 1.524, "holes": 0.193}, "r2scan_gap_at_one_k_point_ev": 1.531, "largest_force_left_ev_angstrom": 0.134, "structure_from_learned_potential": {"lattice_angstrom": [[9.567, 5.524, 0.0], [-9.567, 5.524, 0.0], [0.0, 0.0, 45.92]], "sites_fractional": [["Ga", 0.0034, 0.5036, 0.6141], ["Ga", 0.1639, 0.832, 0.6029], ["Ga", 0.9999, 0.0046, 0.6107], ["Ga", 0.1664, 0.3338, 0.6107], ["Ga", 0.3376, 0.6646, 0.6141], ["Ga", 0.3274, 0.164, 0.6109], ["Ga", 0.4975, 0.4982, 0.6123], ["Ga", 0.6673, 0.8415, 0.608], ["Ga", 0.4892, 0.9949, 0.6118], ["Ga", 0.6663, 0.3337, 0.6102], ["Ga", 0.8269, 0.6615, 0.6093], ["Ga", 0.8343, 0.1743, 0.6128], ["N", 0.1696, 0.6667, 0.598], ["N", 0.3306, 0.9993, 0.5955], ["N", 0.1651, 0.1663, 0.5964], ["N", 0.3344, 0.501, 0.597], ["N", 0.4952, 0.834, 0.5972], ["N", 0.4973, 0.329, 0.5973], ["N", 0.664, 0.6692, 0.5967], ["N", 0.836, 0.0096, 0.5965], ["N", 0.6588, 0.1618, 0.5987], ["N", 0.8345, 0.4996, 0.5969], ["N", 0.9955, 0.8311, 0.597], ["N", 0.0014, 0.338, 0.5975], ["Ga", 0.167, 0.6636, 0.5544], ["Ga", 0.3353, 0.0019, 0.5531], ["Ga", 0.1667, 0.1671, 0.5543], ["Ga", 0.3338, 0.5002, 0.5549], ["Ga", 0.4982, 0.833, 0.5546], ["Ga", 0.4998, 0.3331, 0.5547], ["Ga", 0.6653, 0.6663, 0.5543], ["Ga", 0.8342, 0.0025, 0.5543], ["Ga", 0.666, 0.1658, 0.5551], ["Ga", 0.8342, 0.4997, 0.5545], ["Ga", 0.9977, 0.8332, 0.5535], ["Ga", 0.0002, 0.3337, 0.5551], ["N", 0.0, 0.5, 0.5405], ["N", 0.1667, 0.8333, 0.5405], ["N", 0.0, 0.0, 0.5405], ["N", 0.1667, 0.3333, 0.5405], ["N", 0.3333, 0.6667, 0.5405], ["N", 0.3333, 0.1667, 0.5405], ["N", 0.5, 0.5, 0.5405], ["N", 0.6667, 0.8333, 0.5405], ["N", 0.5, 0.0, 0.5405], ["N", 0.6667, 0.3333, 0.5405], ["N", 0.8333, 0.6667, 0.5405], ["N", 0.8333, 0.1667, 0.5405], ["Ga", 0.0, 0.5, 0.4979], ["Ga", 0.1667, 0.8333, 0.4979], ["Ga", 0.0, 0.0, 0.4979], ["Ga", 0.1667, 0.3333, 0.4979], ["Ga", 0.3333, 0.6667, 0.4979], ["Ga", 0.3333, 0.1667, 0.4979], ["Ga", 0.5, 0.5, 0.4979], ["Ga", 0.6667, 0.8333, 0.4979], ["Ga", 0.5, 0.0, 0.4979], ["Ga", 0.6667, 0.3333, 0.4979], ["Ga", 0.8333, 0.6667, 0.4979], ["Ga", 0.8333, 0.1667, 0.4979], ["N", 0.1667, 0.6667, 0.484], ["N", 0.3333, 1.0, 0.484], ["N", 0.1667, 0.1667, 0.484], ["N", 0.3333, 0.5, 0.484], ["N", 0.5, 0.8333, 0.484], ["N", 0.5, 0.3333, 0.484], ["N", 0.6667, 0.6667, 0.484], ["N", 0.8333, 1.0, 0.484], ["N", 0.6667, 0.1667, 0.484], ["N", 0.8333, 0.5, 0.484], ["N", 0.0, 0.8333, 0.484], ["N", 1.0, 0.3333, 0.484], ["Ga", 0.1667, 0.6667, 0.4413], ["Ga", 0.3333, 1.0, 0.4413], ["Ga", 0.1667, 0.1667, 0.4413], ["Ga", 0.3333, 0.5, 0.4413], ["Ga", 0.5, 0.8333, 0.4413], ["Ga", 0.5, 0.3333, 0.4413], ["Ga", 0.6667, 0.6667, 0.4413], ["Ga", 0.8333, 1.0, 0.4413], ["Ga", 0.6667, 0.1667, 0.4413], ["Ga", 0.8333, 0.5, 0.4413], ["Ga", 0.0, 0.8333, 0.4413], ["Ga", 1.0, 0.3333, 0.4413], ["N", 0.0, 0.5, 0.4274], ["N", 0.1667, 0.8333, 0.4274], ["N", 0.0, 0.0, 0.4274], ["N", 0.1667, 0.3333, 0.4274], ["N", 0.3333, 0.6667, 0.4274], ["N", 0.3333, 0.1667, 0.4274], ["N", 0.5, 0.5, 0.4274], ["N", 0.6667, 0.8333, 0.4274], ["N", 0.5, 0.0, 0.4274], ["N", 0.6667, 0.3333, 0.4274], ["N", 0.8333, 0.6667, 0.4274], ["N", 0.8333, 0.1667, 0.4274], ["Ga", 0.0, 0.5, 0.3848], ["Ga", 0.1667, 0.8333, 0.3848], ["Ga", 0.0, 0.0, 0.3848], ["Ga", 0.1667, 0.3333, 0.3848], ["Ga", 0.3333, 0.6667, 0.3848], ["Ga", 0.3333, 0.1667, 0.3848], ["Ga", 0.5, 0.5, 0.3848], ["Ga", 0.6667, 0.8333, 0.3848], ["Ga", 0.5, 0.0, 0.3848], ["Ga", 0.6667, 0.3333, 0.3848], ["Ga", 0.8333, 0.6667, 0.3848], ["Ga", 0.8333, 0.1667, 0.3848], ["N", 0.1667, 0.6667, 0.3708], ["N", 0.3333, 1.0, 0.3708], ["N", 0.1667, 0.1667, 0.3708], ["N", 0.3333, 0.5, 0.3708], ["N", 0.5, 0.8333, 0.3708], ["N", 0.5, 0.3333, 0.3708], ["N", 0.6667, 0.6667, 0.3708], ["N", 0.8333, 1.0, 0.3708], ["N", 0.6667, 0.1667, 0.3708], ["N", 0.8333, 0.5, 0.3708], ["N", 0.0, 0.8333, 0.3708], ["N", 1.0, 0.3333, 0.3708], ["H", 0.3333, 1.0, 0.3486], ["H", 0.1667, 0.1667, 0.3486], ["H", 0.3333, 0.5, 0.3486], ["H", 0.5, 0.8333, 0.3486], ["H", 0.6667, 0.6667, 0.3486], ["H", 0.6667, 0.1667, 0.3486], ["H", 0.8333, 0.5, 0.3486], ["H", 0.0, 0.8333, 0.3486], ["H", 1.0, 0.3333, 0.3486], ["Ga", 0.0034, 0.5043, 0.001], ["Ga", 0.1687, 0.8347, 0.0023], ["Ga", 0.0024, 0.0071, 0.9981], ["Ga", 0.172, 0.3408, 0.0017], ["Ga", 0.3348, 0.6677, 0.9991], ["Ga", 0.3371, 0.1694, 0.0009], ["Ga", 0.5102, 0.5025, 0.9997], ["Ga", 0.6725, 0.8418, 0.9993], ["Ga", 0.4985, 0.0013, 0.0013], ["Ga", 0.6702, 0.334, 0.9993], ["Ga", 0.8377, 0.6704, 0.0024], ["Ga", 0.8366, 0.1714, 0.0001], ["N", 0.1693, 0.6672, 0.0151], ["N", 0.333, 0.0009, 0.0153], ["N", 0.1682, 0.171, 0.0138], ["N", 0.3431, 0.5045, 0.0137], ["N", 0.5014, 0.8343, 0.0135], ["N", 0.506, 0.3354, 0.0145], ["N", 0.6723, 0.6747, 0.0137], ["N", 0.8377, 0.0065, 0.0138], ["N", 0.6679, 0.1676, 0.0137], ["N", 0.8363, 0.5024, 0.0148], ["N", 0.0016, 0.8405, 0.0137], ["N", 0.003, 0.3379, 0.0144], ["Ga", 0.1673, 0.6663, 0.057], ["Ga", 0.3335, 0.0003, 0.0572], ["Ga", 0.1665, 0.1667, 0.0564], ["Ga", 0.3353, 0.5011, 0.0564], ["Ga", 0.5001, 0.833, 0.0562], ["Ga", 0.5011, 0.3337, 0.0566], ["Ga", 0.667, 0.6679, 0.0565], ["Ga", 0.8342, 0.0008, 0.0562], ["Ga", 0.6669, 0.167, 0.0564], ["Ga", 0.8336, 0.4997, 0.057], ["Ga", 0.0002, 0.8351, 0.0566], ["Ga", 0.0002, 0.3338, 0.0569], ["N", 0.0, 0.5, 0.0705], ["N", 0.1667, 0.8333, 0.0705], ["N", 0.0, 0.0, 0.0705], ["N", 0.1667, 0.3333, 0.0705], ["N", 0.3333, 0.6667, 0.0705], ["N", 0.3333, 0.1667, 0.0705], ["N", 0.5, 0.5, 0.0705], ["N", 0.6667, 0.8333, 0.0705], ["N", 0.5, 0.0, 0.0705], ["N", 0.6667, 0.3333, 0.0705], ["N", 0.8333, 0.6667, 0.0705], ["N", 0.8333, 0.1667, 0.0705], ["Ga", 0.0, 0.5, 0.1131], ["Ga", 0.1667, 0.8333, 0.1131], ["Ga", 0.0, 0.0, 0.1131], ["Ga", 0.1667, 0.3333, 0.1131], ["Ga", 0.3333, 0.6667, 0.1131], ["Ga", 0.3333, 0.1667, 0.1131], ["Ga", 0.5, 0.5, 0.1131], ["Ga", 0.6667, 0.8333, 0.1131], ["Ga", 0.5, 0.0, 0.1131], ["Ga", 0.6667, 0.3333, 0.1131], ["Ga", 0.8333, 0.6667, 0.1131], ["Ga", 0.8333, 0.1667, 0.1131], ["N", 0.1667, 0.6667, 0.1271], ["N", 0.3333, 1.0, 0.1271], ["N", 0.1667, 0.1667, 0.1271], ["N", 0.3333, 0.5, 0.1271], ["N", 0.5, 0.8333, 0.1271], ["N", 0.5, 0.3333, 0.1271], ["N", 0.6667, 0.6667, 0.1271], ["N", 0.8333, 1.0, 0.1271], ["N", 0.6667, 0.1667, 0.1271], ["N", 0.8333, 0.5, 0.1271], ["N", 0.0, 0.8333, 0.1271], ["N", 1.0, 0.3333, 0.1271], ["Ga", 0.1667, 0.6667, 0.1697], ["Ga", 0.3333, 1.0, 0.1697], ["Ga", 0.1667, 0.1667, 0.1697], ["Ga", 0.3333, 0.5, 0.1697], ["Ga", 0.5, 0.8333, 0.1697], ["Ga", 0.5, 0.3333, 0.1697], ["Ga", 0.6667, 0.6667, 0.1697], ["Ga", 0.8333, 1.0, 0.1697], ["Ga", 0.6667, 0.1667, 0.1697], ["Ga", 0.8333, 0.5, 0.1697], ["Ga", 0.0, 0.8333, 0.1697], ["Ga", 1.0, 0.3333, 0.1697], ["N", 0.0, 0.5, 0.1836], ["N", 0.1667, 0.8333, 0.1836], ["N", 0.0, 0.0, 0.1836], ["N", 0.1667, 0.3333, 0.1836], ["N", 0.3333, 0.6667, 0.1836], ["N", 0.3333, 0.1667, 0.1836], ["N", 0.5, 0.5, 0.1836], ["N", 0.6667, 0.8333, 0.1836], ["N", 0.5, 0.0, 0.1836], ["N", 0.6667, 0.3333, 0.1836], ["N", 0.8333, 0.6667, 0.1836], ["N", 0.8333, 0.1667, 0.1836], ["Ga", 0.0, 0.5, 0.2262], ["Ga", 0.1667, 0.8333, 0.2262], ["Ga", 0.0, 0.0, 0.2262], ["Ga", 0.1667, 0.3333, 0.2262], ["Ga", 0.3333, 0.6667, 0.2262], ["Ga", 0.3333, 0.1667, 0.2262], ["Ga", 0.5, 0.5, 0.2262], ["Ga", 0.6667, 0.8333, 0.2262], ["Ga", 0.5, 0.0, 0.2262], ["Ga", 0.6667, 0.3333, 0.2262], ["Ga", 0.8333, 0.6667, 0.2262], ["Ga", 0.8333, 0.1667, 0.2262], ["N", 0.1667, 0.6667, 0.2402], ["N", 0.3333, 1.0, 0.2402], ["N", 0.1667, 0.1667, 0.2402], ["N", 0.3333, 0.5, 0.2402], ["N", 0.5, 0.8333, 0.2402], ["N", 0.5, 0.3333, 0.2402], ["N", 0.6667, 0.6667, 0.2402], ["N", 0.8333, 1.0, 0.2402], ["N", 0.6667, 0.1667, 0.2402], ["N", 0.8333, 0.5, 0.2402], ["N", 0.0, 0.8333, 0.2402], ["N", 1.0, 0.3333, 0.2402], ["H", 0.3333, 1.0, 0.2624], ["H", 0.1667, 0.1667, 0.2624], ["H", 0.3333, 0.5, 0.2624], ["H", 0.5, 0.8333, 0.2624], ["H", 0.6667, 0.6667, 0.2624], ["H", 0.6667, 0.1667, 0.2624], ["H", 0.8333, 0.5, 0.2624], ["H", 0.0, 0.8333, 0.2624], ["H", 1.0, 0.3333, 0.2624], ["O", 0.5218, 0.5492, 0.8694], ["Zr", 0.6766, 0.1347, 0.8832], ["N", 0.0094, 0.5075, 0.9554], ["Zr", 0.4042, 0.2759, 0.8051], ["N", 0.3182, 0.6568, 0.9579], ["N", 0.8229, 0.3462, 0.7031], ["N", 0.6719, 0.8266, 0.8551], ["O", 0.3371, 0.3069, 0.7088], ["O", 0.0339, 0.2025, 0.9154], ["O", 0.6751, 0.0151, 0.8028], ["Si", 0.3242, 0.1667, 0.7204], ["O", 0.3705, 0.8867, 0.9072], ["N", 0.2038, 0.1016, 0.8071], ["N", 0.9005, 0.8118, 0.7083], ["O", 0.4089, 0.7207, 0.8636], ["O", 0.7037, 0.3756, 0.6521], ["Zr", 0.7776, 0.6042, 0.7911], ["O", 0.7875, 0.6421, 0.6508], ["O", 0.1865, 0.326, 0.6498], ["O", 0.2865, 0.0964, 0.6483], ["Zr", 0.5068, 0.3684, 0.8812], ["Si", 0.0489, 0.0935, 0.8089], ["Zr", 0.2027, 0.2072, 0.9369], ["O", 0.6803, 0.8784, 0.9597], ["Si", 0.1776, 0.5103, 0.9452], ["O", 0.7011, 0.515, 0.9113], ["Zr", 0.3922, 0.0681, 0.9318], ["Si", 0.8323, 0.4188, 0.8394], ["Zr", 0.8503, 0.0226, 0.9262], ["Si", 0.8455, 0.3405, 0.9447], ["O", 0.9731, 0.9696, 0.6493], ["N", 0.3085, 0.4061, 0.7997], ["Si", 0.6309, 0.1232, 0.8205], ["O", 0.2242, 0.6575, 0.7647], ["Si", 0.729, 0.4104, 0.7247], ["O", 0.0312, 0.2289, 0.8088], ["Si", 0.5059, 0.123, 0.7609], ["N", 0.6376, 0.2346, 0.7391], ["O", 0.8224, 0.1367, 0.742], ["N", 0.5683, 0.487, 0.794], ["O", 0.8408, 0.3149, 0.9094], ["O", 0.4309, 0.2581, 0.8462], ["Zr", 0.8158, 0.8247, 0.6697], ["Zr", 0.0243, 0.3257, 0.8838], ["O", 0.5491, 0.1721, 0.7967], ["O", 0.8894, 0.5081, 0.8089], ["O", 0.1234, 0.4939, 0.8162], ["O", 0.9564, 0.5009, 0.8642], ["Si", 0.0733, 0.8718, 0.7118], ["N", 0.5054, 0.4714, 0.6523], ["O", 0.2912, 0.7873, 0.823], ["O", 0.1523, 0.044, 0.7214], ["N", 0.661, 0.4866, 0.7022], ["N", 0.7104, 0.3593, 0.9579], ["Si", 0.8448, 0.9504, 0.8641], ["Si", 0.0134, 0.6747, 0.9463], ["O", 0.829, 0.2252, 0.6507], ["Si", 0.8527, 0.3666, 0.6663], ["O", 0.8645, 0.7042, 0.8403], ["O", 0.5519, 0.728, 0.9106], ["N", 0.3511, 0.6627, 0.6552], ["Si", 0.1684, 0.3778, 0.8194], ["Zr", 0.1911, 0.6298, 0.6813], ["Zr", 0.5261, 0.8312, 0.8272], ["O", 0.853, 0.6404, 0.96], ["O", 0.9903, 0.0277, 0.7751], ["Si", 0.735, 0.179, 0.7189], ["O", 0.1895, 0.019, 0.9144], ["Zr", 0.4186, 0.7585, 0.7487], ["N", 0.3376, 0.1701, 0.9608], ["Si", 0.6963, 0.5003, 0.9467], ["Si", 0.3231, 0.0077, 0.6701], ["O", 0.3449, 0.3101, 0.9074], ["Si", 0.5401, 0.6989, 0.8766], ["Zr", 0.5355, 0.8534, 0.6793], ["O", 0.6778, 0.8806, 0.6475], ["O", 0.1778, 0.3708, 0.9606], ["Zr", 0.1247, 0.6522, 0.7989], ["N", 0.521, 0.012, 0.8479], ["N", 0.3654, 0.1512, 0.7566], ["O", 0.5331, 0.1956, 0.9015], ["O", 0.6343, 0.8527, 0.7425], ["N", 0.0135, 0.7219, 0.9118], ["N", 0.1222, 0.8701, 0.8628], ["N", 0.765, 0.2471, 0.839], ["Si", 0.4537, 0.5403, 0.7838], ["O", 0.3696, 0.7811, 0.7083], ["O", 0.1556, 0.4828, 0.9108], ["Zr", 0.153, 0.9851, 0.7686], ["O", 0.2073, 0.4911, 0.7021], ["O", 0.9981, 0.0356, 0.958], ["O", 0.6578, 0.0145, 0.9171], ["O", 0.1657, 0.3516, 0.8545], ["O", 0.1104, 0.8177, 0.7417], ["O", 0.624, 0.7356, 0.694], ["Zr", 0.3179, 0.8639, 0.8646], ["Zr", 0.3257, 0.4321, 0.6778], ["N", 0.8491, 0.0983, 0.8769], ["N", 0.9529, 0.971, 0.8344], ["O", 0.0546, 0.8128, 0.802], ["O", 0.473, 0.9877, 0.9611], ["O", 0.4689, 0.5818, 0.7487], ["N", 0.7865, 0.539, 0.7508], ["O", 0.4754, 0.6961, 0.7947], ["O", 0.1725, 0.8664, 0.6836], ["O", 0.8505, 0.2082, 0.9597], ["O", 0.7113, 0.4426, 0.8561], ["Si", 0.0124, 0.8514, 0.8344], ["O", 0.6498, 0.0441, 0.6977], ["Zr", 0.7809, 0.9777, 0.7676], ["Zr", 0.8596, 0.6152, 0.8796], ["Zr", 0.6996, 0.6695, 0.7304], ["O", 0.425, 0.9579, 0.6536], ["O", 0.1379, 0.8028, 0.9631], ["O", 0.3948, 0.0995, 0.6992], ["Zr", 0.4929, 0.8283, 0.9378], ["Si", 0.6534, 0.4886, 0.6658], ["N", 0.0006, 0.5139, 0.6555], ["Si", 0.0609, 0.888, 0.8974], ["N", 0.9058, 0.8936, 0.8942], ["O", 0.7762, 0.7704, 0.7717], ["O", 0.5728, 0.5116, 0.9617], ["O", 0.4617, 0.9591, 0.7607]]}, "structure_after_r2scan": {"lattice_angstrom": [[9.567, 5.524, 0.0], [-9.567, 5.524, 0.0], [0.0, 0.0, 45.92]], "sites_fractional": [["Ga", 0.001, 0.5008, 0.6142], ["Ga", 0.1635, 0.831, 0.6036], ["Ga", 0.999, 0.0015, 0.6108], ["Ga", 0.1652, 0.3308, 0.6109], ["Ga", 0.3357, 0.6617, 0.6142], ["Ga", 0.3265, 0.1608, 0.6111], ["Ga", 0.4955, 0.495, 0.6124], ["Ga", 0.666, 0.8394, 0.6085], ["Ga", 0.4882, 0.9922, 0.6122], ["Ga", 0.6648, 0.3307, 0.6102], ["Ga", 0.8255, 0.6589, 0.6096], ["Ga", 0.8329, 0.1714, 0.6127], ["N", 0.1678, 0.6647, 0.5981], ["N", 0.3306, 0.9973, 0.5954], ["N", 0.1645, 0.1637, 0.5964], ["N", 0.3328, 0.4983, 0.597], ["N", 0.4942, 0.8318, 0.5973], ["N", 0.4962, 0.3263, 0.5972], ["N", 0.6629, 0.6673, 0.5969], ["N", 0.835, 0.0073, 0.5966], ["N", 0.6579, 0.1596, 0.5985], ["N", 0.8326, 0.4971, 0.5968], ["N", 0.9941, 0.828, 0.5969], ["N", 0.0003, 0.3357, 0.5975], ["Ga", 0.167, 0.6637, 0.5547], ["Ga", 0.3352, 0.0017, 0.5533], ["Ga", 0.1666, 0.167, 0.5545], ["Ga", 0.3336, 0.5, 0.555], ["Ga", 0.4982, 0.8329, 0.5548], ["Ga", 0.4995, 0.3327, 0.5548], ["Ga", 0.6652, 0.6662, 0.5545], ["Ga", 0.834, 0.0023, 0.5545], ["Ga", 0.6656, 0.1654, 0.5552], ["Ga", 0.8341, 0.4995, 0.5546], ["Ga", 0.9976, 0.833, 0.5537], ["Ga", 0.0003, 0.3336, 0.5553], ["N", 0.0, 0.5, 0.5405], ["N", 0.1667, 0.8333, 0.5405], ["N", 0.0, 0.0, 0.5405], ["N", 0.1667, 0.3333, 0.5405], ["N", 0.3333, 0.6667, 0.5405], ["N", 0.3333, 0.1667, 0.5405], ["N", 0.5, 0.5, 0.5405], ["N", 0.6667, 0.8333, 0.5405], ["N", 0.5, 0.0, 0.5405], ["N", 0.6667, 0.3333, 0.5405], ["N", 0.8333, 0.6667, 0.5405], ["N", 0.8333, 0.1667, 0.5405], ["Ga", 0.0, 0.5, 0.4979], ["Ga", 0.1667, 0.8333, 0.4979], ["Ga", 0.0, 0.0, 0.4979], ["Ga", 0.1667, 0.3333, 0.4979], ["Ga", 0.3333, 0.6667, 0.4979], ["Ga", 0.3333, 0.1667, 0.4979], ["Ga", 0.5, 0.5, 0.4979], ["Ga", 0.6667, 0.8333, 0.4979], ["Ga", 0.5, 0.0, 0.4979], ["Ga", 0.6667, 0.3333, 0.4979], ["Ga", 0.8333, 0.6667, 0.4979], ["Ga", 0.8333, 0.1667, 0.4979], ["N", 0.1667, 0.6667, 0.484], ["N", 0.3333, 1.0, 0.484], ["N", 0.1667, 0.1667, 0.484], ["N", 0.3333, 0.5, 0.484], ["N", 0.5, 0.8333, 0.484], ["N", 0.5, 0.3333, 0.484], ["N", 0.6667, 0.6667, 0.484], ["N", 0.8333, 1.0, 0.484], ["N", 0.6667, 0.1667, 0.484], ["N", 0.8333, 0.5, 0.484], ["N", 0.0, 0.8333, 0.484], ["N", 1.0, 0.3333, 0.484], ["Ga", 0.1667, 0.6667, 0.4413], ["Ga", 0.3333, 1.0, 0.4413], ["Ga", 0.1667, 0.1667, 0.4413], ["Ga", 0.3333, 0.5, 0.4413], ["Ga", 0.5, 0.8333, 0.4413], ["Ga", 0.5, 0.3333, 0.4413], ["Ga", 0.6667, 0.6667, 0.4413], ["Ga", 0.8333, 1.0, 0.4413], ["Ga", 0.6667, 0.1667, 0.4413], ["Ga", 0.8333, 0.5, 0.4413], ["Ga", 0.0, 0.8333, 0.4413], ["Ga", 1.0, 0.3333, 0.4413], ["N", 0.0, 0.5, 0.4274], ["N", 0.1667, 0.8333, 0.4274], ["N", 0.0, 0.0, 0.4274], ["N", 0.1667, 0.3333, 0.4274], ["N", 0.3333, 0.6667, 0.4274], ["N", 0.3333, 0.1667, 0.4274], ["N", 0.5, 0.5, 0.4274], ["N", 0.6667, 0.8333, 0.4274], ["N", 0.5, 0.0, 0.4274], ["N", 0.6667, 0.3333, 0.4274], ["N", 0.8333, 0.6667, 0.4274], ["N", 0.8333, 0.1667, 0.4274], ["Ga", 0.0, 0.5, 0.3848], ["Ga", 0.1667, 0.8333, 0.3848], ["Ga", 0.0, 0.0, 0.3848], ["Ga", 0.1667, 0.3333, 0.3848], ["Ga", 0.3333, 0.6667, 0.3848], ["Ga", 0.3333, 0.1667, 0.3848], ["Ga", 0.5, 0.5, 0.3848], ["Ga", 0.6667, 0.8333, 0.3848], ["Ga", 0.5, 0.0, 0.3848], ["Ga", 0.6667, 0.3333, 0.3848], ["Ga", 0.8333, 0.6667, 0.3848], ["Ga", 0.8333, 0.1667, 0.3848], ["N", 0.1667, 0.6667, 0.3708], ["N", 0.3333, 1.0, 0.3708], ["N", 0.1667, 0.1667, 0.3708], ["N", 0.3333, 0.5, 0.3708], ["N", 0.5, 0.8333, 0.3708], ["N", 0.5, 0.3333, 0.3708], ["N", 0.6667, 0.6667, 0.3708], ["N", 0.8333, 1.0, 0.3708], ["N", 0.6667, 0.1667, 0.3708], ["N", 0.8333, 0.5, 0.3708], ["N", 0.0, 0.8333, 0.3708], ["N", 1.0, 0.3333, 0.3708], ["H", 0.3333, 1.0, 0.3486], ["H", 0.1667, 0.1667, 0.3486], ["H", 0.3333, 0.5, 0.3486], ["H", 0.5, 0.8333, 0.3486], ["H", 0.6667, 0.6667, 0.3486], ["H", 0.6667, 0.1667, 0.3486], ["H", 0.8333, 0.5, 0.3486], ["H", 0.0, 0.8333, 0.3486], ["H", 1.0, 0.3333, 0.3486], ["Ga", 0.002, 0.5019, 0.0007], ["Ga", 0.1672, 0.8324, 0.002], ["Ga", 0.0012, 0.0051, 0.9979], ["Ga", 0.1715, 0.3388, 0.0015], ["Ga", 0.3331, 0.6652, 0.9988], ["Ga", 0.3357, 0.1668, 0.0003], ["Ga", 0.5096, 0.5005, 0.9993], ["Ga", 0.6714, 0.8398, 0.9993], ["Ga", 0.4972, 0.9991, 0.0007], ["Ga", 0.6693, 0.332, 0.9991], ["Ga", 0.8367, 0.6682, 0.0021], ["Ga", 0.8356, 0.1693, 0.0001], ["N", 0.1678, 0.665, 0.0149], ["N", 0.3321, 0.9985, 0.015], ["N", 0.1674, 0.1694, 0.0136], ["N", 0.3427, 0.5026, 0.0135], ["N", 0.5003, 0.8325, 0.0134], ["N", 0.5051, 0.3334, 0.0142], ["N", 0.6718, 0.6727, 0.0135], ["N", 0.8368, 0.0049, 0.0138], ["N", 0.6668, 0.1656, 0.0135], ["N", 0.8358, 0.5008, 0.0147], ["N", 0.0004, 0.8384, 0.0136], ["N", 0.0026, 0.3363, 0.0142], ["Ga", 0.167, 0.6661, 0.0569], ["Ga", 0.3334, 0.0001, 0.0569], ["Ga", 0.1664, 0.1667, 0.0562], ["Ga", 0.3353, 0.5009, 0.0562], ["Ga", 0.4998, 0.8329, 0.056], ["Ga", 0.5009, 0.3335, 0.0563], ["Ga", 0.6669, 0.6677, 0.0563], ["Ga", 0.8341, 0.0007, 0.0562], ["Ga", 0.6666, 0.1668, 0.0563], ["Ga", 0.8336, 0.4996, 0.0569], ["Ga", 0.0, 0.8349, 0.0564], ["Ga", 0.0003, 0.3338, 0.0567], ["N", 0.0, 0.5, 0.0705], ["N", 0.1667, 0.8333, 0.0705], ["N", 0.0, 0.0, 0.0705], ["N", 0.1667, 0.3333, 0.0705], ["N", 0.3333, 0.6667, 0.0705], ["N", 0.3333, 0.1667, 0.0705], ["N", 0.5, 0.5, 0.0705], ["N", 0.6667, 0.8333, 0.0705], ["N", 0.5, 0.0, 0.0705], ["N", 0.6667, 0.3333, 0.0705], ["N", 0.8333, 0.6667, 0.0705], ["N", 0.8333, 0.1667, 0.0705], ["Ga", 0.0, 0.5, 0.1131], ["Ga", 0.1667, 0.8333, 0.1131], ["Ga", 0.0, 0.0, 0.1131], ["Ga", 0.1667, 0.3333, 0.1131], ["Ga", 0.3333, 0.6667, 0.1131], ["Ga", 0.3333, 0.1667, 0.1131], ["Ga", 0.5, 0.5, 0.1131], ["Ga", 0.6667, 0.8333, 0.1131], ["Ga", 0.5, 0.0, 0.1131], ["Ga", 0.6667, 0.3333, 0.1131], ["Ga", 0.8333, 0.6667, 0.1131], ["Ga", 0.8333, 0.1667, 0.1131], ["N", 0.1667, 0.6667, 0.1271], ["N", 0.3333, 1.0, 0.1271], ["N", 0.1667, 0.1667, 0.1271], ["N", 0.3333, 0.5, 0.1271], ["N", 0.5, 0.8333, 0.1271], ["N", 0.5, 0.3333, 0.1271], ["N", 0.6667, 0.6667, 0.1271], ["N", 0.8333, 1.0, 0.1271], ["N", 0.6667, 0.1667, 0.1271], ["N", 0.8333, 0.5, 0.1271], ["N", 0.0, 0.8333, 0.1271], ["N", 1.0, 0.3333, 0.1271], ["Ga", 0.1667, 0.6667, 0.1697], ["Ga", 0.3333, 1.0, 0.1697], ["Ga", 0.1667, 0.1667, 0.1697], ["Ga", 0.3333, 0.5, 0.1697], ["Ga", 0.5, 0.8333, 0.1697], ["Ga", 0.5, 0.3333, 0.1697], ["Ga", 0.6667, 0.6667, 0.1697], ["Ga", 0.8333, 1.0, 0.1697], ["Ga", 0.6667, 0.1667, 0.1697], ["Ga", 0.8333, 0.5, 0.1697], ["Ga", 0.0, 0.8333, 0.1697], ["Ga", 1.0, 0.3333, 0.1697], ["N", 0.0, 0.5, 0.1836], ["N", 0.1667, 0.8333, 0.1836], ["N", 0.0, 0.0, 0.1836], ["N", 0.1667, 0.3333, 0.1836], ["N", 0.3333, 0.6667, 0.1836], ["N", 0.3333, 0.1667, 0.1836], ["N", 0.5, 0.5, 0.1836], ["N", 0.6667, 0.8333, 0.1836], ["N", 0.5, 0.0, 0.1836], ["N", 0.6667, 0.3333, 0.1836], ["N", 0.8333, 0.6667, 0.1836], ["N", 0.8333, 0.1667, 0.1836], ["Ga", 0.0, 0.5, 0.2262], ["Ga", 0.1667, 0.8333, 0.2262], ["Ga", 0.0, 0.0, 0.2262], ["Ga", 0.1667, 0.3333, 0.2262], ["Ga", 0.3333, 0.6667, 0.2262], ["Ga", 0.3333, 0.1667, 0.2262], ["Ga", 0.5, 0.5, 0.2262], ["Ga", 0.6667, 0.8333, 0.2262], ["Ga", 0.5, 0.0, 0.2262], ["Ga", 0.6667, 0.3333, 0.2262], ["Ga", 0.8333, 0.6667, 0.2262], ["Ga", 0.8333, 0.1667, 0.2262], ["N", 0.1667, 0.6667, 0.2402], ["N", 0.3333, 1.0, 0.2402], ["N", 0.1667, 0.1667, 0.2402], ["N", 0.3333, 0.5, 0.2402], ["N", 0.5, 0.8333, 0.2402], ["N", 0.5, 0.3333, 0.2402], ["N", 0.6667, 0.6667, 0.2402], ["N", 0.8333, 1.0, 0.2402], ["N", 0.6667, 0.1667, 0.2402], ["N", 0.8333, 0.5, 0.2402], ["N", 0.0, 0.8333, 0.2402], ["N", 1.0, 0.3333, 0.2402], ["H", 0.3333, 1.0, 0.2624], ["H", 0.1667, 0.1667, 0.2624], ["H", 0.3333, 0.5, 0.2624], ["H", 0.5, 0.8333, 0.2624], ["H", 0.6667, 0.6667, 0.2624], ["H", 0.6667, 0.1667, 0.2624], ["H", 0.8333, 0.5, 0.2624], ["H", 0.0, 0.8333, 0.2624], ["H", 1.0, 0.3333, 0.2624], ["O", 0.5179, 0.5386, 0.8691], ["Zr", 0.6694, 0.1229, 0.8827], ["N", 0.0066, 0.501, 0.9552], ["Zr", 0.3959, 0.2636, 0.8044], ["N", 0.3148, 0.6513, 0.9577], ["N", 0.8157, 0.3368, 0.7029], ["N", 0.6651, 0.8186, 0.8558], ["O", 0.3308, 0.2956, 0.7086], ["O", 0.0306, 0.1968, 0.9156], ["O", 0.6636, 0.9991, 0.8023], ["Si", 0.3171, 0.155, 0.7204], ["O", 0.3691, 0.8788, 0.9066], ["N", 0.1947, 0.0905, 0.8064], ["N", 0.8937, 0.8028, 0.7081], ["O", 0.4022, 0.707, 0.8636], ["O", 0.7001, 0.3699, 0.6517], ["Zr", 0.7662, 0.5906, 0.7909], ["O", 0.7815, 0.6359, 0.6507], ["O", 0.1838, 0.32, 0.6498], ["O", 0.2802, 0.0864, 0.6479], ["Zr", 0.5045, 0.3572, 0.8803], ["Si", 0.0384, 0.0795, 0.8087], ["Zr", 0.1992, 0.2005, 0.936], ["O", 0.6773, 0.8723, 0.9597], ["Si", 0.175, 0.5041, 0.945], ["O", 0.7001, 0.5082, 0.9108], ["Zr", 0.3877, 0.0604, 0.9313], ["Si", 0.8263, 0.4042, 0.8386], ["Zr", 0.8485, 0.0144, 0.9258], ["Si", 0.8411, 0.3332, 0.9445], ["O", 0.9701, 0.9599, 0.6489], ["N", 0.2993, 0.3934, 0.7992], ["Si", 0.6215, 0.1087, 0.82], ["O", 0.2159, 0.6459, 0.7644], ["Si", 0.721, 0.3995, 0.7246], ["O", 0.0211, 0.215, 0.8085], ["Si", 0.4986, 0.1113, 0.7606], ["N", 0.6302, 0.224, 0.7388], ["O", 0.8142, 0.1253, 0.7417], ["N", 0.558, 0.4737, 0.7938], ["O", 0.8362, 0.3071, 0.9093], ["O", 0.4266, 0.2464, 0.8455], ["Zr", 0.812, 0.819, 0.6697], ["Zr", 0.02, 0.3187, 0.8836], ["O", 0.5404, 0.1583, 0.7964], ["O", 0.881, 0.4955, 0.8084], ["O", 0.1131, 0.4795, 0.8154], ["O", 0.9529, 0.4855, 0.8633], ["Si", 0.0665, 0.8613, 0.7115], ["N", 0.4993, 0.4626, 0.652], ["O", 0.2849, 0.7728, 0.8229], ["O", 0.1453, 0.0333, 0.7211], ["N", 0.656, 0.4783, 0.7019], ["N", 0.7074, 0.3543, 0.9576], ["Si", 0.8395, 0.9425, 0.8643], ["Si", 0.0102, 0.6676, 0.9462], ["O", 0.8269, 0.2207, 0.6504], ["Si", 0.8485, 0.3606, 0.6664], ["O", 0.857, 0.6908, 0.8401], ["O", 0.5431, 0.7141, 0.911], ["N", 0.3466, 0.6557, 0.6552], ["Si", 0.1586, 0.3637, 0.8188], ["Zr", 0.1859, 0.6208, 0.6814], ["Zr", 0.5178, 0.8172, 0.8273], ["O", 0.8502, 0.6354, 0.9597], ["O", 0.979, 0.0124, 0.7748], ["Si", 0.728, 0.1696, 0.7187], ["O", 0.185, 0.0087, 0.9139], ["Zr", 0.4102, 0.7461, 0.7491], ["N", 0.3346, 0.1637, 0.9603], ["Si", 0.6942, 0.4955, 0.9462], ["Si", 0.317, 0.998, 0.6699], ["O", 0.3413, 0.2965, 0.9064], ["Si", 0.5351, 0.6875, 0.8768], ["Zr", 0.5309, 0.8427, 0.6799], ["O", 0.6738, 0.8772, 0.6477], ["O", 0.1767, 0.3654, 0.9604], ["Zr", 0.1156, 0.6391, 0.7987], ["N", 0.5129, 0.9989, 0.8476], ["N", 0.3578, 0.1381, 0.7564], ["O", 0.5305, 0.1869, 0.9012], ["O", 0.6286, 0.8398, 0.7409], ["N", 0.0095, 0.7115, 0.9116], ["N", 0.1123, 0.8534, 0.8628], ["N", 0.7567, 0.2325, 0.8382], ["Si", 0.4444, 0.5273, 0.7835], ["O", 0.3635, 0.7702, 0.7083], ["O", 0.1529, 0.4765, 0.9106], ["Zr", 0.1443, 0.9726, 0.7687], ["O", 0.1999, 0.4804, 0.7017], ["O", 0.9958, 0.0303, 0.9579], ["O", 0.6555, 0.0047, 0.9165], ["O", 0.1575, 0.3394, 0.8541], ["O", 0.1026, 0.8056, 0.7413], ["O", 0.6166, 0.7214, 0.6931], ["Zr", 0.3096, 0.8486, 0.8645], ["Zr", 0.3213, 0.4234, 0.6782], ["N", 0.8474, 0.0924, 0.877], ["N", 0.9445, 0.9576, 0.8342], ["O", 0.05, 0.8026, 0.802], ["O", 0.4695, 0.9819, 0.9607], ["O", 0.4593, 0.5696, 0.7483], ["N", 0.7763, 0.5278, 0.7506], ["O", 0.4684, 0.684, 0.7942], ["O", 0.1669, 0.8565, 0.6832], ["O", 0.8464, 0.202, 0.9598], ["O", 0.7083, 0.43, 0.8561], ["Si", 0.0043, 0.8388, 0.8344], ["O", 0.6431, 0.0354, 0.6973], ["Zr", 0.7717, 0.9657, 0.7669], ["Zr", 0.8597, 0.6031, 0.879], ["Zr", 0.6922, 0.6592, 0.7303], ["O", 0.4203, 0.9502, 0.6533], ["O", 0.1335, 0.797, 0.963], ["O", 0.3882, 0.0895, 0.6989], ["Zr", 0.4906, 0.8209, 0.9375], ["Si", 0.6479, 0.4814, 0.6657], ["N", 0.9967, 0.5088, 0.6555], ["Si", 0.0546, 0.8773, 0.8973], ["N", 0.9026, 0.8875, 0.8943], ["O", 0.7642, 0.756, 0.7719], ["O", 0.5711, 0.5076, 0.9614], ["O", 0.4566, 0.948, 0.76]]}, "definitions": "The barrier for holes is the channel's valence edge less the insulator's, and that for electrons is the insulator's conduction edge less the channel's. By our own rule, the glass's valence edge passes over one filled level for every 20 anions, which in oxides usually puts it 0.2 to 0.7 eV under the highest, and with nitrogen can put it further. Its conduction edge passes over up to as many empty levels that are spread over fewer than ten atoms.", "run_times": ["r²SCAN and HSE06 on the channel's crystal (4 atoms): 11 s on 16 vCPUs (Intel Xeon).", "melt, quench and vibrations of the glass with PET-MAD, 6 runs (115 atoms): 1,240 to 1,887 s each on 4 vCPUs (Intel Xeon).", "r²SCAN relaxation of the glass in the DFT code, 6 runs (115 atoms): 171 to 528 s each on 16 vCPUs (AMD EPYC, Intel Xeon).", "levels of the glass in the DFT code, once with HSE06 and twice with dielectric-dependent PBE0, 6 runs (115 atoms): 303 to 547 s each on 16 vCPUs (Intel Xeon).", "melt and quench of the insulator on the channel with PET-MAD, 10 runs (291 atoms): 692 to 2,267 s each on 16 vCPUs (AMD EPYC, Intel Xeon).", "r²SCAN relaxation of the stack in the DFT code, 10 runs (381 atoms): 394 to 771 s each on 16 vCPUs (AMD EPYC, Intel Xeon)."]}